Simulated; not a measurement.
{"formula": "Cu2ZrSe2S", "space_group": "C2/m", "property": "Bader charges", "method": {"name": "r²SCAN, with Bader's analysis of the density", "program": "our DFT code", "known_error": "In our tests on over 100 crystals, our DFT code's and VASP's mean charges of an element differed by 0.01 e in the median, and by about 0.3 e at most, in perchlorates, where our DFT code's match a calculation with all the electrons."}, "notes": ["Sites are numbered by element in the order of the structure's list, and are given only where an element's atoms differ by 0.05 e or more.", "A Bader charge is not an oxidation state: in a salt it's usually smaller, and in an alloy it also counts how the atoms share the space.", "Our own script averages the atoms' charges, and gives any maximum of the density on a bond between two like atoms of a non-metal or metalloid to those atoms.", "The remaining notes are on the crystal's structure and ground state.", "r²SCAN puts Cu's and Ag's filled d levels too high, so such a compound's gap is typically 0.6 to 1.1 eV too narrow, and can close."], "values": {"mean_charges_e": {"Cu": 0.37, "Zr": 1.98, "Se": -0.84, "S": -1.03}, "charges_of_unlike_sites_e": {"Cu1": 0.39, "Cu2": 0.34, "Se1": -0.97, "Se2": -0.72}, "mean_basin_volumes_Å3": {"Cu": 13.7, "Zr": 13.3, "Se": 27.8, "S": 26.8}}, "structure": {"cell": {"a": 18.924, "b": 3.849, "c": 6.81, "beta": 96.5}, "sites": [["Cu", "4i", 0.0419, 0, 0.1677], ["Cu", "4i", 0.2906, 0, 0.5628], ["Zr", "4i", 0.3558, 0, 0.9564], ["Se", "4i", 0.2459, 0, 0.2183], ["Se", "4i", 0.4182, 0, 0.6383], ["S", "4i", 0.083, 0, 0.8566]], "relaxed_in": "r²SCAN", "starting_structure": "a calculated one from the Open Quantum Materials Database"}, "ground_state": {"method": "r²SCAN", "program": "our DFT code", "energy_above_hull_meV_per_atom": 0, "magnetic_order": "none"}, "run_times": {"this_property": ["Our DFT code, r²SCAN single point with Bader charges (12 atoms, 160 k-points): 43 s on 4 vCPUs (AMD EPYC)."]}}